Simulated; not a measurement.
{"formula": "AgZnIn3", "space_group": "P2_1/m", "property": "plasma frequency and Fermi velocity", "method": {"name": "r²SCAN", "program": "The DFT code and BoltzTraP2 26.3.1", "known_error": "In our tests on 28 metals, its plasma frequencies missed the measured ones by 13% in the median and were mostly too high, most of all in the magnets Fe and FeSn, at 1.7 and 2.6 times the measured."}, "notes": ["BoltzTraP2 interpolated the bands from 2028 irreducible k-points. The sums over the Fermi surface are at 300 K, without spin–orbit coupling. The plasma frequency is Drude's, unscreened. All electrons are taken to have one mean free path λ, which isn't calculated. Correlations that make electrons heavier are left out."], "caution": "The crystal's structure or ground state is in some doubt; see the notes after the results.", "structure": {"cell": {"a": 3.216, "b": 10.245, "c": 6.95, "beta": 98}, "sites": [["Ag", "2e", 0.127, 0.25, 0.0686], ["Zn", "2e", 0.5081, 0.25, 0.7619], ["In", "2e", 0.7936, 0.25, 0.4184], ["In", "4f", -0.0161, 0.5164, 0.2342]], "relaxed_in": "r²SCAN", "starting_structure": "a calculated one from the Alexandria database"}, "values": {"plasma_frequency_eV": 6.85, "rms_fermi_velocity_1e5_m_per_s": 11.2, "resistivity_times_mean_free_path_1e-16_ohm_m2": 12.6, "lowest_plasma_frequency_eV": 5.87, "highest_plasma_frequency_eV": 7.9, "resistivity_times_mean_free_path_along_best_axis_1e-16_ohm_m2": 9.97, "resistivity_times_mean_free_path_along_worst_axis_1e-16_ohm_m2": 16.1}, "ground_state": {"method": "r²SCAN", "program": "dft", "energy_above_hull_meV_per_atom": 104, "magnetic_order": "none"}, "notes_on_the_results": {"notes": ["The plasma frequency is 7.90 eV along b, 6.62 along a and 5.87 normal to the ab plane, with a root mean square of 6.85. On their own k-mesh, these sums have 0.32 states per eV and atom at the Fermi level.", "The resistivity times λ is 9.97 × 10⁻¹⁶ Ω m² along b, 13.0 at 4° from a and 16.1 at 4° from the normal to the ab plane, with a harmonic mean of 12.6.", "The remaining notes are on the crystal's structure and ground state.", "Started from a learned potential's guess instead, DFT relaxes the crystal into another form, with space group P2_1/m and 23.13 Å³ per atom, which is 12 meV per atom lower, and which the energy above the hull doesn't count."]}, "run_times": {"this_property": ["r²SCAN single point with band energies, 8 runs (10 atoms, 210 k-points): from 15 s (bands at 294 k-points) to 54 s (bands at 1,014 k-points) on 16 vCPUs, summing to 4.1 min.", "BoltzTraP2, band interpolation and Boltzmann transport, 4 runs (10 atoms): from 20 s (8 bands, 294 irreducible k-points) to 46 s (8 bands, 2,028 irreducible k-points) on 4 vCPUs (AMD EPYC), summing to 2.0 min.", "Together these used 73 vCPU-minutes."]}}